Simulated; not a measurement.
{"series": "CCCCO*, on the clean faces of conductors", "what_changes": "the face", "about": "These values are gathered from the members' own records, and the series may have further members that aren't given here. A pair of members is compared in the methods that have both. The methods disagree on it if two put it in opposite orders, each by more than any stated margin, and it's otherwise too close to tell if one is within that margin. Signs are counted likewise. A percentage is null where the mean size is within the margin. Agreement between methods doesn't show that they're right.", "quantities": [{"quantity": "the energy of 4 CH4(g) + H2O(g) → CCCCO* + 9 H2(g), in eV", "methods_and_checks": ["Plane-wave PAW DFT. rev-vdW-DF2 made the structures and vibrations, from starts that learned potentials proposed, and r²SCAN+rVV10, optB88-vdW and RPBE are single points on those structures. optB88-vdW is close kin to rev-vdW-DF2, so their agreement shows little, and RPBE has no dispersion, so it binds large fragments too weakly. A star marks what is adsorbed. Each fragment is alone in its cell on a clean face, where a film that grows is crowded and rough. Energies are electronic, with no zero-point energy unless they say so. Against 9 binding energies of H, O and small molecules on Ru, Rh and Ir, derived from measurements, the mean absolute error was 0.33 eV (29% of the mean size) in rev-vdW-DF2, 0.49 (43%) in r²SCAN+rVV10, 0.33 (29%) in optB88-vdW and 0.29 (25%) in RPBE. In rev-vdW-DF2, all of them were too strong. RPBE's error is mostly that of NH₃ and two alkanes, which it binds too weakly or not at all. In rev-vdW-DF2, 7 differences between them of over 0.2 eV (0.61 on average) were 25% off, and 100% had the right sign. So rev-vdW-DF2 missed our pass mark (0.2 eV and 25%, with differences under 50% off and 85% right in sign). Trends between faces are barely tested. No measured case had a halogen, a precursor or a large ligand, or was on Mo or a compound. No measured case had B, Si, P, a bare cluster or a C–C scission, and the error in an energy of formation grows with each atom."], "members": [{"member": "Mo(110)", "rev-vdW-DF2": 4.45, "r²SCAN+rVV10": 4.99, "optB88-vdW": 4.53, "RPBE": 5.94}, {"member": "Ru(10-11)", "rev-vdW-DF2": 5.16, "r²SCAN+rVV10": 5.78, "optB88-vdW": 5.28, "RPBE": 6.57}], "agreement": {"margin": 0.05, "all methods but RPBE": {"on_each_member's_sign": {"agree": 2, "disagree": 0}, "on_each_pair's_order": {"agree": 1, "disagree": 0}}, "all methods": {"on_each_member's_sign": {"agree": 2, "disagree": 0}, "on_each_pair's_order": {"agree": 1, "disagree": 0}}, "r²SCAN+rVV10 against rev-vdW-DF2": {"on_each_member's_sign": {"agree": 2, "disagree": 0}, "on_each_pair's_order": {"agree": 1, "disagree": 0}, "mean_difference": 0.58, "mean_absolute_difference_as_percent_of_the_mean_size": 12.1, "mean_absolute_difference_in_changes_between_members_as_percent_of_their_mean_size": 11.3}, "optB88-vdW against rev-vdW-DF2": {"on_each_member's_sign": {"agree": 2, "disagree": 0}, "on_each_pair's_order": {"agree": 1, "disagree": 0}, "mean_difference": 0.1, "mean_absolute_difference_as_percent_of_the_mean_size": 2.1, "mean_absolute_difference_in_changes_between_members_as_percent_of_their_mean_size": 5.6}, "RPBE against rev-vdW-DF2": {"on_each_member's_sign": {"agree": 2, "disagree": 0}, "on_each_pair's_order": {"agree": 1, "disagree": 0}, "mean_difference": 1.45, "mean_absolute_difference_as_percent_of_the_mean_size": 30.2, "mean_absolute_difference_in_changes_between_members_as_percent_of_their_mean_size": 11.3}}}]}